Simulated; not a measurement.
{"formula": "C8H17N3O5", "space_group": "P2_1", "property": "electric field gradients and quadrupole couplings", "method": {"name": "r²SCAN+rVV10", "program": "dft", "known_error": "In our tests on 74 crystals, 83 quadrupole couplings of various elements lay typically 10% from the measured ones, and within 25% four times in five, though small ones can be far off."}, "notes": ["The gradients are for atoms at rest. Vzz is the tensor's principal value of largest size. A coupling is the size of eQVzz/h, for the isotope's tabulated quadrupole moment Q (Stone, IAEA, INDC(NDS)-0833, 2021). A site's number counts its element's sites in the structure's order.", "Our tests had no ²H, and no ¹⁴N in a molecule. Where water or a CH₃, NH₃ or NH₄ group turns, a measured coupling is an average, and can be far smaller.", "The remaining notes are on the crystal's structure and ground state.", "In a crystal of molecules, the gap in r²SCAN+rVV10 was typically 35 to 45% narrower than by G₀W₀ in our tests."], "caution": "Some of these results are doubtful; see the notes after them.", "structure": {"cell": {"a": 10.041, "b": 4.69, "c": 11.891, "beta": 102.26}, "sites": [["C", "2a", 0.1153, 0, 0.1369], ["C", "2a", 0.1963, 0.1177, 0.8124], ["C", "2a", 0.2378, 0.8319, 0.2035], ["C", "2a", 0.261, 0.0106, 0.3977], ["C", "2a", 0.2901, 0.901, 0.7754], ["C", "2a", 0.3334, 0.2131, 0.4914], ["C", "2a", 0.3333, 0.7517, 0.1244], ["C", "2a", 0.3509, 0.9666, 0.6712], ["H", "2a", -0.0041, 0.5429, 0.5797], ["H", "2a", 0.0479, 0.0579, 0.1941], ["H", "2a", 0.0582, 0.8696, 0.0671], ["H", "2a", 0.1066, 0.6984, 0.5254], ["H", "2a", 0.1094, 0.1629, 0.7426], ["H", "2a", 0.1497, 0.1939, 0.1006], ["H", "2a", 0.1568, 0.0316, 0.8842], ["H", "2a", 0.2013, 0.6329, 0.2345], ["H", "2a", 0.2119, 0.2888, 0.6122], ["H", "2a", 0.2331, 0.7044, 0.7513], ["H", "2a", 0.2494, 0.3155, 0.8417], ["H", "2a", 0.3058, 0.4306, 0.4625], ["H", "2a", 0.3662, 0.747, 0.9411], ["H", "2a", 0.4003, 0.0886, 0.2991], ["H", "2a", 0.4435, 0.1929, 0.5025], ["H", "2a", 0.4615, 0.0144, 0.896], ["H", "2a", 0.4671, 0.6769, 0.8491], ["O", "2a", 0.0929, 0.5831, 0.5901], ["O", "2a", 0.157, 0.8768, 0.4084], ["O", "2a", 0.2837, 0.6009, 0.0385], ["O", "2a", 0.4475, 0.8218, 0.6539], ["O", "2a", 0.4549, 0.8407, 0.1475], ["N", "2a", 0.2917, 0.1677, 0.5986], ["N", "2a", 0.3103, 0.9915, 0.3029], ["N", "2a", 0.4046, 0.8319, 0.8727]], "relaxed_in": "r²SCAN+rVV10", "starting_structure": "a measured one from the Crystallography Open Database"}, "values": {"sites": {"C1": {"Vzz_1e21_V_per_m2": 1.22, "asymmetry": 0.12}, "C2": {"Vzz_1e21_V_per_m2": 1.0, "asymmetry": 0.13}, "C3": {"Vzz_1e21_V_per_m2": 2.92, "asymmetry": 0.24}, "C4": {"Vzz_1e21_V_per_m2": 3.68, "asymmetry": 0.38}, "C5": {"Vzz_1e21_V_per_m2": 3.3, "asymmetry": 0.47}, "C6": {"Vzz_1e21_V_per_m2": 2.67, "asymmetry": 0.56}, "C7": {"Vzz_1e21_V_per_m2": 3.94, "asymmetry": 0.28}, "C8": {"Vzz_1e21_V_per_m2": 3.54, "asymmetry": 0.33}, "H1": {"Vzz_1e21_V_per_m2": 3.69, "asymmetry": 0.1, "isotope": "2H", "quadrupole_coupling_size_MHz": 0.255, "highest_NQR_line_MHz": 0.198}, "H2": {"Vzz_1e21_V_per_m2": 2.8, "asymmetry": 0.02, "isotope": "2H", "quadrupole_coupling_size_MHz": 0.194, "highest_NQR_line_MHz": 0.146}, "H3": {"Vzz_1e21_V_per_m2": 2.82, "asymmetry": 0.02, "isotope": "2H", "quadrupole_coupling_size_MHz": 0.195, "highest_NQR_line_MHz": 0.147}, "H4": {"Vzz_1e21_V_per_m2": 3.66, "asymmetry": 0.12, "isotope": "2H", "quadrupole_coupling_size_MHz": 0.253, "highest_NQR_line_MHz": 0.198}, "H5": {"Vzz_1e21_V_per_m2": 2.78, "asymmetry": 0.03, "isotope": "2H", "quadrupole_coupling_size_MHz": 0.192, "highest_NQR_line_MHz": 0.145}, "H6": {"Vzz_1e21_V_per_m2": 2.67, "asymmetry": 0.03, "isotope": "2H", "quadrupole_coupling_size_MHz": 0.184, "highest_NQR_line_MHz": 0.14}, "H7": {"Vzz_1e21_V_per_m2": 2.77, "asymmetry": 0.03, "isotope": "2H", "quadrupole_coupling_size_MHz": 0.191, "highest_NQR_line_MHz": 0.145}, "H8": {"Vzz_1e21_V_per_m2": 2.67, "asymmetry": 0.06, "isotope": "2H", "quadrupole_coupling_size_MHz": 0.184, "highest_NQR_line_MHz": 0.141}, "H9": {"Vzz_1e21_V_per_m2": 2.91, "asymmetry": 0.2, "isotope": "2H", "quadrupole_coupling_size_MHz": 0.201, "highest_NQR_line_MHz": 0.161}, "H10": {"Vzz_1e21_V_per_m2": 2.6, "asymmetry": 0.02, "isotope": "2H", "quadrupole_coupling_size_MHz": 0.179, "highest_NQR_line_MHz": 0.136}, "H11": {"Vzz_1e21_V_per_m2": 2.84, "asymmetry": 0.03, "isotope": "2H", "quadrupole_coupling_size_MHz": 0.196, "highest_NQR_line_MHz": 0.149}, "H12": {"Vzz_1e21_V_per_m2": 2.69, "asymmetry": 0.07, "isotope": "2H", "quadrupole_coupling_size_MHz": 0.186, "highest_NQR_line_MHz": 0.143}, "H13": {"Vzz_1e21_V_per_m2": 2.16, "asymmetry": 0.03, "isotope": "2H", "quadrupole_coupling_size_MHz": 0.149, "highest_NQR_line_MHz": 0.113}, "H14": {"Vzz_1e21_V_per_m2": 3.05, "asymmetry": 0.18, "isotope": "2H", "quadrupole_coupling_size_MHz": 0.21, "highest_NQR_line_MHz": 0.168}, "H15": {"Vzz_1e21_V_per_m2": 2.71, "asymmetry": 0.07, "isotope": "2H", "quadrupole_coupling_size_MHz": 0.187, "highest_NQR_line_MHz": 0.144}, "H16": {"Vzz_1e21_V_per_m2": 2.72, "asymmetry": 0.03, "isotope": "2H", "quadrupole_coupling_size_MHz": 0.188, "highest_NQR_line_MHz": 0.142}, "H17": {"Vzz_1e21_V_per_m2": 2.55, "asymmetry": 0.05, "isotope": "2H", "quadrupole_coupling_size_MHz": 0.176, "highest_NQR_line_MHz": 0.135}, "O1": {"Vzz_1e21_V_per_m2": -13.3, "asymmetry": 0.86, "isotope": "17O", "quadrupole_coupling_size_MHz": 8.26, "highest_NQR_line_MHz": 2.23}, "O2": {"Vzz_1e21_V_per_m2": -14.2, "asymmetry": 0.49, "isotope": "17O", "quadrupole_coupling_size_MHz": 8.77, "highest_NQR_line_MHz": 2.52}, "O3": {"Vzz_1e21_V_per_m2": -12.7, "asymmetry": 0.44, "isotope": "17O", "quadrupole_coupling_size_MHz": 7.87, "highest_NQR_line_MHz": 2.28}, "O4": {"Vzz_1e21_V_per_m2": -14.0, "asymmetry": 0.42, "isotope": "17O", "quadrupole_coupling_size_MHz": 8.65, "highest_NQR_line_MHz": 2.51}, "O5": {"Vzz_1e21_V_per_m2": -12.7, "asymmetry": 0.55, "isotope": "17O", "quadrupole_coupling_size_MHz": 7.85, "highest_NQR_line_MHz": 2.24}, "N1": {"Vzz_1e21_V_per_m2": -7.06, "asymmetry": 0.5, "Vzz_axis": "at 89° to the line to its nearest atom, an H", "isotope": "14N", "quadrupole_coupling_size_MHz": 3.49, "highest_NQR_line_MHz": 3.05}, "N2": {"Vzz_1e21_V_per_m2": -6.43, "asymmetry": 0.43, "Vzz_axis": "at 90° to the line to its nearest atom, an H", "isotope": "14N", "quadrupole_coupling_size_MHz": 3.18, "highest_NQR_line_MHz": 2.72}, "N3": {"Vzz_1e21_V_per_m2": 2.76, "asymmetry": 0.33, "Vzz_axis": "towards a neighbouring C", "isotope": "14N", "quadrupole_coupling_size_MHz": 1.36, "highest_NQR_line_MHz": 1.14}}}, "ground_state": {"method": "r²SCAN+rVV10", "program": "dft", "energy_above_hull_meV_per_atom": 105, "magnetic_order": "none"}, "notes_on_the_results": {"notes": ["By Löwdin's projections, N1's p orbital along the axis of Vzz holds 1.59 electrons, and the two across it 1.24 each on average; N2's p orbital along the axis of Vzz holds 1.57 electrons, and the two across it 1.24 each on average; N3's p orbital along the axis of Vzz holds 1.26 electrons, and the two across it 1.42 each on average. These counts move charge from anions to cations, so they compare only between sites with like neighbours, and to about 0.03 electron. In our tests such counts followed large changes of a gradient, but not always those of about 10%.", "Where the asymmetry is near 1, Vzz's sign and axis say little."]}, "run_times": {"this_property": ["r²SCAN+rVV10 single point with electric field gradients (66 atoms, 84 k-points): 19 s on 16 vCPUs (AMD EPYC).", "r²SCAN+rVV10 single point (66 atoms, 84 k-points): 42 s on 16 vCPUs (AMD EPYC).", "Together these used 16 vCPU-minutes."]}}